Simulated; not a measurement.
{"formula": "Zn3Ga2Se6", "space_group": "R3", "property": "second-order optical susceptibility", "method": {"name": "r²SCAN perturbation theory to third order, for the electrons at low frequency with the ions held", "program": "The DFT code, with our own scripts for the figures over directions", "known_error": "In our tests on 17 crystals with gaps over 1.5 eV in r²SCAN, a main entry was typically 15% from the one measured with infrared light and at worst 3 times it, in NaNO₂, and small entries were far rougher."}, "notes": ["The response has local fields but no excitons, and keeps r²SCAN's own gap, which is about 1.7 eV on its k-mesh, though a mesh can miss the band edges.", "d is half of χ⁽²⁾, in Voigt's notation with x along a and z along c. Symmetry, and Kleinman's at low frequency, gives the entries that aren't listed, and all change sign in the inverted crystal.", "A powder's d is Kurtz and Perry's root mean square over orientations, which ignores phase matching. The largest d is a size, without its sign.", "The remaining notes are on the crystal's structure and ground state.", "The gap in r²SCAN is typically 20 to 30% too narrow, by our tests."], "structure": {"cell": {"a": 6.867, "c": 19.353}, "sites": [["Zn", "9b", 0.0062, 0.315, 0], ["Ga", "3a", 0, 0, 0.1646], ["Ga", "3a", 0, 0, 0.5009], ["Se", "3a", 0, 0, 0.2908], ["Se", "3a", 0, 0, 0.6273], ["Se", "3a", 0, 0, 0.9475], ["Se", "9b", 0.0045, 0.3365, 0.4604]], "relaxed_in": "r²SCAN", "starting_structure": "a calculated one, made by putting other elements into a structure from the Materials Project or the Crystallography Open Database and relaxing it with the learned potential PET-OMat"}, "values": {"powder_d_pm_per_V": 17.4, "largest_d_with_pump_and_harmonic_polarised_alike_pm_per_V": 39.2, "light_polarised_for_that_d": "along c", "d_pm_per_V": {"d33": 39.2, "d31": -11.3, "d11": 5.08, "d22": 0.06}, "refractive_indices_for_light_polarised": {"across c": 2.531, "along c": 2.569}, "miller_ratio_pm_per_V": 0.106}, "ground_state": {"method": "r²SCAN", "program": "dft", "energy_above_hull_meV_per_atom": 23, "magnetic_order": "none"}, "notes_on_the_results": {"notes": ["Miller's ratio is the powder's d over the cube of the mean linear susceptibility. The run bounds its own numerical error at 0.02 pm/V in an entry of d."]}, "run_times": {"this_property": ["r²SCAN DFPT Raman tensors and χ⁽²⁾ with their ground state (11 atoms, 4×4×4 k-mesh, 6×6×6 k-mesh for the density and further k-points of its own for the field's response): 6.1 min on 16 vCPUs (AMD EPYC)."]}}